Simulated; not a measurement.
{"formula": "SrCrIrO6", "space_group": "P312", "property": "orbital make-up of the electronic states", "method": {"name": "r²SCAN, with Löwdin's projections of the states", "program": "our DFT code", "known_error": "In our tests on 61 crystals, our DFT code and VASP agreed within 0.05 eV on a centre and 1 point on a share nine times in ten, but another choice of orbitals often changes a share by 10 to 60% of itself, and typically moves a centre by 0.1 eV, or by 0.3 for an early metal's d and 0.7 for a metal's p."}, "notes": ["Our DFT code projects the states on free atoms' orbitals, made orthogonal by Löwdin's method, and our own script averages over energy, so counts and shares are approximate.", "A shell's centre is the mean energy of the middle 80% of its filled states, over all its element's atoms, and its marks are the means around their 10% and 90% points. Its count includes its share of the bonds, so a formally empty shell has one too.", "What a shell has below the lowest energy that is counted, as in the 2s bands of N, O and F, is left out, so its count can be short.", "Energies are from the valence-band top, and states are counted down to −12 eV. A shell may have gaps between its marks, so its centre is a mean and needn't be a level. Weight in a distant band can pull a mark far out, and the centre too.", "The shares of the highest filled and the lowest empty state are means over any states that are degenerate with them. Those within 0.3 eV can differ, since a flatter band nearby can outweigh that state.", "The rest of the states lies in shells that aren't named, such as most elements' outer s, or in no orbital, as between the atoms. Most metals' empty p shells aren't projected on, so their neighbours' counts and shares take in part of that weight.", "The empty d shell of Sr is projected on for the shares, and not for the counts.", "The d shell of Sr is wide enough to take in part of the neighbours' states, so its weight in the filled states can be too high.", "These states are calculated without spin–orbit coupling, which would split Ir 5d.", "The remaining notes are on the crystal's structure and ground state.", "The magnetic orders were compared without spin–orbit coupling, which is strong on Ir, and can change which is lowest.", "r²SCAN can choose the wrong magnetic order, or give one to a crystal that really has none."], "caution": "The crystal's structure or ground state is in some doubt; see the notes after the results.", "structure": {"cell": {"a": 5.106, "c": 5.336}, "sites": [["Sr", "1a", 0, 0, 0], ["Cr", "1d", "1/3", "2/3", 0.5], ["Ir", "1f", "2/3", "1/3", 0.5], ["O", "6l", 0.3767, -0.005, 0.6964]], "relaxed_in": "r²SCAN", "starting_structure": "a calculated one from the Alexandria database"}, "values": {"filled_shells": {"Cr 3d": {"electrons_per_atom": 3.9, "centre_eV": -3.22, "lower_mark_eV": -6.4, "upper_mark_eV": -0.4}, "Ir 5d": {"electrons_per_atom": 6.1, "centre_eV": -4.97, "lower_mark_eV": -6.9, "upper_mark_eV": -0.6}, "O 2p": {"electrons_per_atom": 4.9, "centre_eV": -3.62, "lower_mark_eV": -6.5, "upper_mark_eV": -1.4}}, "shares_within_0.3_eV_of_the_valence_band_top_percent": {"O 2p": 43, "Cr 3d": 29, "Ir 5d": 23, "Sr 4d": 2, "the rest": 3}, "shares_within_0.3_eV_of_the_conduction_band_bottom_percent": {"O 2p": 42, "Cr 3d": 33, "Ir 5d": 21, "Sr 4d": 1, "the rest": 3}, "shares_of_the_highest_filled_state_percent": {"O 2p": 47, "Cr 3d": 27, "Ir 5d": 21, "Sr 4d": 1, "the rest": 3}, "shares_of_the_lowest_empty_state_percent": {"O 2p": 38, "Cr 3d": 37, "Ir 5d": 22, "Sr 4d": 1, "the rest": 3}}, "ground_state": {"method": "r²SCAN", "program": "our DFT code", "energy_above_hull_meV_per_atom": 193, "magnetic_order": "antiferromagnetic"}, "notes_on_the_results": {"notes": ["The remaining notes are on the crystal's structure and ground state.", "In its magnetic order, a distortion strains the crystal by up to 1.3% and shifts atoms by up to 0.05 Å, which is averaged out in the structure that is given.", "The ground state's band edges weren't searched for again with spin–orbit coupling, so its gap with that may be too wide.", "Without a U, the gap in r²SCAN of a compound with moments on an open d shell can be several times too narrow."]}, "run_times": {"this_property": ["Our DFT code, r²SCAN single point with density of states, 2 runs (36 atoms, 96 k-points, 539-point k-mesh for the density of states, spin-polarised): 6.4 to 6.5 min each on 16 vCPUs (AMD EPYC).", "Of these, the runs added for the analysis of the shells (methods run: r²SCAN) used 1.7 vCPU-hours.", "Of these, the runs added for the analysis of the band edges (methods run: r²SCAN) used 1.7 vCPU-hours.", "A calculation may also rest on runs that weren't added for it."]}}